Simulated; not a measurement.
{"formula": "Mn4(PO4)3", "space_group": "Cc", "property": "orbital make-up of the electronic states", "method": {"name": "r²SCAN+U (U = 1.7 eV on Mn), with Löwdin's projections of the states", "program": "our DFT code", "known_error": "In our tests on eleven compounds of Cr to Ni, VASP's U, which acts on other orbitals than our DFT code's, gave the d states 1 to 9 points more of the valence edge, in one made the lowest empty state another band's, and moved the d states' centre up by up to 0.4 eV and the anion's p down by up to 0.6 in the five where those were compared, while another choice of orbitals often changes a share by 10 to 60% of itself."}, "notes": ["Our DFT code projects the states on free atoms' orbitals, made orthogonal by Löwdin's method, and our own script averages over energy, so counts and shares are approximate.", "A shell's centre is the mean energy of the middle 80% of its filled states, over all its element's atoms, and its marks are the means around their 10% and 90% points. Its count includes its share of the bonds, so a formally empty shell has one too.", "What a shell has below the lowest energy that is counted, as in the 2s bands of N, O and F, is left out, so its count can be short.", "Energies are from the valence-band top, and states are counted down to −12 eV. A shell may have gaps between its marks, so its centre is a mean and needn't be a level. Weight in a distant band can pull a mark far out, and the centre too.", "The U lowers the filled states of the shell that it acts on and raises the empty ones, so these figures depend on its size.", "The shares of the highest filled and the lowest empty state are means over any states that are degenerate with them. Those within 0.3 eV can differ, since a flatter band nearby can outweigh that state.", "The rest of the states lies in shells that aren't named, such as most elements' outer s, or in no orbital, as between the atoms. Most metals' empty p shells aren't projected on, so their neighbours' counts and shares take in part of that weight.", "The remaining notes are on the crystal's structure and ground state.", "In our tests on oxides of divalent Mn or Ni, the gap in r²SCAN with a U was mostly too narrow, by up to 1.8 eV.", "r²SCAN+U can choose the wrong magnetic order, or give one to a crystal that really has none."], "caution": "The crystal's structure or ground state is in some doubt; see the notes after the results.", "structure": {"cell": {"a": 12.279, "b": 12.614, "c": 6.446, "beta": 115.66}, "sites": [["Mn", "4a", 0, 0.0074, 0], ["Mn", "4a", 0.0177, 0.252, 0.2028], ["Mn", "4a", 0.2342, 0.3462, 0.0739], ["Mn", "4a", 0.3024, 0.1409, 0.8202], ["P", "4a", 0.0162, 0.2054, 0.6985], ["P", "4a", 0.2569, 0.3981, 0.5809], ["P", "4a", 0.2708, 0.1198, 0.297], ["O", "4a", 0.0569, 0.2776, 0.9089], ["O", "4a", 0.1101, 0.1264, 0.6864], ["O", "4a", 0.1344, 0.1114, 0.2434], ["O", "4a", 0.1934, 0.34, 0.3471], ["O", "4a", 0.2009, 0.5082, 0.5573], ["O", "4a", 0.2379, 0.3316, 0.7607], ["O", "4a", 0.2822, 0.1996, 0.1186], ["O", "4a", 0.3174, 0.0155, 0.2559], ["O", "4a", 0.3452, 0.1667, 0.537], ["O", "4a", 0.3958, 0.4088, 0.6527], ["O", "4a", 0.4226, 0.3758, 0.2138], ["O", "4a", 0.4687, 0.2278, 0.979]], "relaxed_in": "r²SCAN+U (U = 1.7 eV on Mn)", "starting_structure": "a calculated one from the Materials Project"}, "values": {"filled_shells": {"Mn 3d": {"electrons_per_atom": 5.1, "centre_eV": -3.05, "lower_mark_eV": -5.9, "upper_mark_eV": -0.9}, "P 3p": {"electrons_per_atom": 1.0, "centre_eV": -6.56, "lower_mark_eV": -7.7, "upper_mark_eV": -3.5}, "O 2p": {"electrons_per_atom": 5.1, "centre_eV": -4.36, "lower_mark_eV": -7.8, "upper_mark_eV": -1.8}}, "shares_within_0.3_eV_of_the_valence_band_top_percent": {"Mn 3d": 54, "O 2p": 42, "P 3p": 1, "the rest": 3}, "shares_within_0.3_eV_of_the_conduction_band_bottom_percent": {"Mn 3d": 56, "O 2p": 35, "P 3p": 1, "the rest": 8}, "shares_of_the_highest_filled_state_percent": {"Mn 3d": 50, "O 2p": 46, "P 3p": 1, "the rest": 3}, "shares_of_the_lowest_empty_state_percent": {"Mn 3d": 57, "O 2p": 33, "P 3p": 2, "the rest": 9}, "other_spins_edge_below_the_valence_band_top_eV": 1.14, "other_spins_edge_above_the_conduction_band_bottom_eV": 2.61, "top_and_bottom_have_opposite_spins": false}, "ground_state": {"method": "r²SCAN+U", "program": "our DFT code", "energy_above_hull_meV_per_atom": 12, "magnetic_order": "ferrimagnetic", "kind_of_order_is_decided_in_this_method": false}, "notes_on_the_results": {"notes": ["The remaining notes are on the crystal's structure and ground state.", "The crystal's relaxation moved far from the starting structure.", "The magnetic order is undecided, since the lowest states are too close to rank with confidence.", "The electrons with a U may settle in several states, and this is the lowest that a search found in this cell."]}, "run_times": {"this_property": ["Our DFT code, r²SCAN+U single point with density of states (38 atoms, 80 k-points, 490-point k-mesh for the density of states, spin-polarised): 14 min on 16 vCPUs (AMD EPYC)."]}}